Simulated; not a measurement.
{"formula": "Be2TeSe", "space_group": "I-42d", "property": "phonon spectrum", "method": {"name": "harmonic phonons by finite displacements in r²SCAN", "program": "The DFT code for the forces and phonopy 4.13 for the interpolation, with our own scripts for the force constants and sums", "known_error": "In our tests of r²SCAN on insulators without moments, the highest optical frequency at Γ, without any longitudinal shift, was typically 1.3% from the measured one (91 crystals) and the entropy at 298 K 1.2% (62), with nine in ten within about 6 and 4%, but one soft polar mode was 30% too low."}, "notes": ["The force constants are from frozen waves at 4 distinct wavevectors, on a superlattice that is at least 10 Å across.", "The LO–TO splitting is from Born charges and ε∞ found by perturbation theory with r²SCAN.", "The sums over the modes are given whether or not the crystal survives to each temperature, and leave out anharmonicity and thermal expansion.", "An instability between the calculated wavevectors could be missed, as could a weak one to a uniform strain.", "The Debye temperature is that of a Debye spectrum with the same mean frequency, and can lie far from the usual one, which rests on the sound waves.", "The dispersion's lines are in the reciprocal axes of the conventional cell, and run from Γ up to the wave that doubles the primitive cell. A point with * is interpolated, which is least sure for the lowest branches, and can make a real mode imaginary. At ζ = 0 the longitudinal modes have their shift for that direction.", "Wavevectors q are in the reciprocal axes of the conventional cell.", "The values leave out spin–orbit coupling.", "The remaining notes are on the crystal's structure and ground state.", "The gap in r²SCAN is typically 20 to 30% too narrow, by our tests.", "With spin–orbit coupling a gap in r²SCAN is usually too narrow, so it needn't be nearer the real one than the gap without."], "values": {"has_imaginary_modes": false, "highest_frequency_cm-1": 569, "optical_frequencies_at_gamma_cm-1": [117, 117, 136, 142, 156, 156, 173, 173, 196, 422, 422, 425, 425, 455, 461, 472, 472, 473, 493, 495, 569], "frequencies_at_zone_boundary_cm-1": {"q = (1/2, 1/2, 0)": [82, 82, 85, 85, 99, 99, 137, 137, 165, 165, 193, 193, 448, 448, 449, 449, 457, 457, 461, 461, 500, 500, 530, 530], "q = (1/2, 0, 1/2)": [84, 97, 102, 109, 114, 123, 144, 146, 153, 159, 172, 183, 431, 431, 443, 444, 448, 454, 456, 461, 489, 502, 525, 528], "q = (0, 0, 1)": [90, 90, 92, 92, 113, 113, 127, 127, 147, 147, 193, 193, 422, 422, 425, 425, 442, 442, 443, 443, 545, 545, 569, 569]}, "dispersion_cm-1": {"(ζ, 0, 0)": {"ζ = 0": [0, 0, 0, 117, 117, 136, 142, 156, 156, 173, 173, 196, 423, 423, 425, 425, 455, 461, 472, 473, 493, 495, 531, 569], "ζ = 1/4*": [50, 55, 70, 117, 121, 125, 133, 155, 155, 171, 174, 191, 420, 428, 429, 434, 452, 459, 462, 468, 499, 500, 531, 541], "ζ = 1/2*": [88, 92, 97, 103, 126, 131, 139, 140, 151, 168, 171, 177, 418, 436, 442, 451, 453, 454, 456, 463, 491, 502, 512, 537], "ζ = 3/4*": [89, 91, 101, 105, 112, 125, 125, 134, 153, 154, 181, 186, 421, 424, 430, 430, 446, 446, 456, 459, 520, 522, 547, 557], "ζ = 1": [90, 90, 92, 92, 113, 113, 127, 127, 147, 147, 193, 193, 422, 422, 425, 425, 442, 442, 443, 443, 545, 545, 569, 569]}, "(ζ, ζ, 0)": {"ζ = 0": [0, 0, 0, 117, 117, 136, 142, 156, 156, 173, 173, 196, 423, 423, 425, 425, 455, 461, 472, 473, 493, 495, 531, 569], "ζ = 1/8*": [30, 38, 56, 116, 124, 127, 133, 154, 157, 172, 176, 194, 423, 424, 426, 429, 455, 460, 468, 471, 497, 499, 529, 555], "ζ = 1/4*": [57, 75, 98, 108, 109, 123, 123, 139, 159, 171, 184, 190, 426, 428, 437, 441, 453, 458, 462, 467, 507, 507, 521, 528], "ζ = 3/8*": [77, 88, 94, 98, 100, 108, 118, 147, 154, 171, 190, 192, 435, 439, 449, 453, 453, 458, 460, 461, 503, 508, 523, 524], "ζ = 1/2": [82, 82, 85, 85, 99, 99, 137, 137, 165, 165, 193, 193, 448, 448, 449, 449, 457, 457, 461, 461, 500, 500, 530, 530]}, "(0, 0, ζ)": {"ζ = 0": [0, 0, 0, 117, 117, 136, 142, 156, 156, 173, 173, 196, 423, 423, 425, 425, 458, 461, 472, 472, 493, 495, 528, 569], "ζ = 1/4*": [26, 26, 38, 116, 116, 134, 140, 149, 149, 178, 178, 193, 422, 422, 425, 425, 442, 452, 470, 470, 510, 515, 529, 567], "ζ = 1/2*": [50, 50, 74, 112, 112, 128, 133, 139, 139, 183, 186, 186, 422, 422, 426, 428, 428, 441, 464, 464, 532, 534, 544, 562], "ζ = 3/4*": [72, 72, 101, 104, 104, 120, 130, 130, 132, 167, 191, 191, 421, 422, 422, 432, 433, 433, 454, 454, 538, 550, 561, 564], "ζ = 1": [90, 90, 92, 92, 113, 113, 127, 127, 147, 147, 193, 193, 422, 422, 425, 425, 442, 442, 443, 443, 545, 545, 569, 569]}}, "density_of_states": {"bin_width_cm-1": 40, "percent_of_modes": [0, 4, 18, 15, 13, 0, 0, 0, 0, 0, 12, 21, 8, 9, 0]}, "mean_frequency_cm-1": 300, "mean_frequency_by_element_cm-1": {"Be": 454, "Te": 126, "Se": 164}, "debye_temperature_of_the_mean_frequency_K": 575, "widest_gap_cm-1": 222, "branch_groups": [{"branches": 12, "range_cm-1": [0, 196], "kinetic_energy_percent": {"Te": 48, "Se": 47}}, {"branches": 8, "range_cm-1": [418, 473], "kinetic_energy_percent": {"Be": 94}}, {"branches": 4, "range_cm-1": [489, 569], "kinetic_energy_percent": {"Be": 98}}], "zero_point_energy_meV_per_atom": 55.7, "vibrational_free_energy_meV_per_atom": {"50 K": 55, "100 K": 53, "200 K": 41, "298 K": 20, "600 K": -81, "1000 K": -273}, "vibrational_entropy_J_per_K_mol_atoms": {"50 K": 2.1, "100 K": 7.3, "200 K": 16.5, "298 K": 23.9, "600 K": 39.5, "1000 K": 51.8}, "isochoric_heat_capacity_J_per_K_mol_atoms": {"50 K": 4.8, "100 K": 10.1, "200 K": 16.8, "298 K": 20.3, "600 K": 23.6, "1000 K": 24.4}, "isochoric_specific_heat_at_298_K_J_per_g_K": 0.362, "mean_on_site_force_constant_N_per_m": {"Be": 113, "Te": 158, "Se": 156}, "rms_displacement_along_one_axis_at_298_K_Å": {"Be": 0.095, "Te": 0.077, "Se": 0.078}, "rms_displacement_along_one_axis_at_0_K_Å": {"Be": 0.068, "Te": 0.035, "Se": 0.039}, "rms_displacement_by_axis_at_298_K_Å": {"Be": {"c": 0.095, "perpendicular to c": 0.095}, "Te": {"c": 0.077, "perpendicular to c": 0.077}, "Se": {"c": 0.077, "perpendicular to c": 0.078}}}, "structure": {"cell": {"a": 5.412, "c": 10.811}, "sites": [["Be", "8d", 0.2779, 0.25, 0.125], ["Te", "4a", 0, 0, 0], ["Se", "4b", 0, 0, 0.5]], "relaxed_in": "r²SCAN", "starting_structure": "a calculated one from the Alexandria database"}, "ground_state": {"method": "r²SCAN", "program": "dft", "energy_above_hull_meV_per_atom": 28, "magnetic_order": "none"}, "notes_on_the_results": {"notes": ["The optical frequencies at Γ are without the shift of the longitudinal modes, which takes none above the highest.", "The zone's boundary is listed only where a wave doubles the cell. The softest mode there has 81% of its kinetic energy on Te and 14% on Se. Te moves furthest."]}, "run_times": {"this_property": ["r²SCAN single point, 9 runs (8 atoms, 128 k-points): 11 to 19 s each on 4 vCPUs (AMD EPYC), summing to 2.5 min.", "r²SCAN single point, 22 runs (16 atoms, 64 k-points): 11 to 31 s each on 16 vCPUs (AMD EPYC), summing to 5.9 min.", "r²SCAN DFPT permittivity and Born charges with their ground state (8 atoms, 5×5×5 k-mesh, further k-points of its own for the field's response): 13 s on 16 vCPUs (AMD EPYC).", "phonopy, phonon spectrum and thermal properties from given force constants (8 atoms): 3 s on 4 vCPUs (Intel Xeon).", "phonopy, phonon density of states from given force constants (8 atoms): 3 s on 4 vCPUs (Intel Xeon).", "phonopy, phonon dispersion from given force constants (8 atoms): 2 s on 4 vCPUs (Intel Xeon).", "Together these used 1.8 vCPU-hours."]}}